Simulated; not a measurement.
{"formula": "Ba2In2O5", "space_group": "Ima2", "property": "electronic permittivity and Born charges", "method": {"name": "HSE06 perturbation theory, with the ions held, on the structure from r²SCAN", "program": "dft", "known_error": "In our tests of HSE06 on 19 crystals without moments, the electronic permittivity was typically 2% from the measured one, and at worst 35% too low."}, "notes": ["The indices and the reflectance, at normal incidence, hold well below the gap and above the vibrations, and the polarisability is by Clausius and Mossotti's relation. A single permittivity is a mean over directions, and the single index and the reflectance follow from the mean electronic permittivity. The principal indices are listed lowest first, and the birefringence is their spread.", "Tensors have x along a and y in the plane of a and b, and a Born tensor is that of the atom at its site's listed position, with a row for each direction of the field. An element's sites are numbered in the structure's order.", "The structure's stability wasn't tested in HSE06.", "The remaining notes are on the crystal's structure and ground state.", "The gap of an oxide of Zn, Cd, In or tetravalent Sn in r²SCAN is often half the real one."], "caution": "Some of these results are doubtful; see the notes after them.", "structure": {"cell": {"a": 16.709, "b": 6.135, "c": 5.983}, "sites": [["Ba", "8c", 0.1089, 0.0152, 0], ["In", "4a", 0, 0, 0.4952], ["In", "4b", 0.25, 0.5632, 0.0263], ["O", "4b", 0.25, 0.6332, 0.3686], ["O", "8c", 0.008, 0.7459, 0.2488], ["O", "8c", 0.1371, 0.0537, 0.4741]], "relaxed_in": "r²SCAN", "starting_structure": "a calculated one from the Materials Project"}, "values": {"electronic_permittivity": 3.87, "refractive_index": 1.97, "principal_refractive_indices": [1.941, 1.946, 2.012], "birefringence": 0.071, "reflectance_below_the_gap": 0.106, "electronic_polarisability_Å3_per_formula_unit": 17.9, "electronic_permittivity_tensor": [[4.05, 0, 0], [0, 3.79, 0], [0, 0, 3.77]], "born_charges_e": [{"site": "Ba", "mean": 2.64, "tensor": [[2.58, 0.03, -0.08], [-0.11, 2.75, 0.05], [-0.13, 0.08, 2.58]]}, {"site": "In1", "mean": 3.53, "tensor": [[3.5, 0.3, 0], [-0.21, 3.58, 0], [0, 0, 3.52]]}, {"site": "In2", "mean": 2.82, "tensor": [[3.32, 0, 0], [0, 2.43, 0.09], [0, -0.24, 2.71]]}, {"site": "O1", "mean": -2.26, "tensor": [[-2.32, 0, 0], [0, -2.01, -0.39], [0, -0.49, -2.45]]}, {"site": "O2", "mean": -2.43, "tensor": [[-1.96, 0.01, 0], [0.01, -2.7, -0.29], [0.01, -0.32, -2.61]]}, {"site": "O3", "mean": -2.26, "tensor": [[-2.87, 0.28, -0.09], [0.43, -2.05, 0.05], [-0.12, 0, -1.86]]}]}, "ground_state": {"method": "r²SCAN", "program": "dft", "energy_above_hull_meV_per_atom": 1, "magnetic_order": "none"}, "notes_on_the_results": {"notes": ["Where the gap without exact exchange is narrow or closed, as it is here, HSE06's electronic permittivity can be far off.", "The remaining notes are on the crystal's structure and ground state.", "Learned potentials relaxed some other structures of this formula and put them higher, and DFT didn't calculate them, so one may still be lower."]}, "run_times": {"this_property": ["HSE06 single point (18 atoms, 32 k-points): 66 s on 16 vCPUs (AMD EPYC).", "HSE06 DFPT permittivity and Born charges with their ground state (18 atoms, 32 k-points): 33 min on 16 vCPUs (AMD EPYC).", "Together these used 9.2 vCPU-hours."]}}